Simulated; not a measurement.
{"formula": "Y7C2Sb3", "space_group": "Cmmm", "property": "relaxed structure and formation energy", "method": {"name": "r²SCAN", "program": "dft", "known_error": "On compounds other than oxides and halides in our tests, it missed measured formation enthalpies by 0.06 eV per atom and volumes by 1.6% on average. Its competing phases and elements may have used any of our builds. Put on one zero, their energies agreed within 0.13 meV per atom in nine of ten, but about one magnetic run in fifty ended in another state."}, "notes": ["A learned potential took the relaxation's first steps, and DFT finished it. No distortion of lower symmetry was looked for, except any that an order of spins or orbitals brings, so the crystal may be unstable against one.", "The values with spin–orbit coupling rest on a further run, with no atom moved and the spins started along c. All the others leave it out.", "The hull is built from a list of measured and predicted phases of these elements, in the same method. Most of those were relaxed by a learned potential and then loosely by DFT, which in a few left the potential's cell as it was.", "In our tests the cohesive energies of 22 transition metals missed by 0.4 eV per atom on average, and a compound carries its elements' errors in proportion.", "The states at the Fermi level are averaged over about 0.1 eV.", "A label such as Y1 counts that element's sites, in the structure's order.", "The formation energy is relative to hcp Y (ferromagnetic in r²SCAN, unlike the real metal; the moments lower that metal by about 40 meV per Y atom), graphite and rhombohedral Sb.", "Our list of phases has no other structure of this formula, so none was compared.", "r²SCAN can give a metal moments that are too large, or that the real one lacks, and can choose the wrong order."], "caution": "Some of these results are doubtful; see the notes after them.", "values": {"formation_energy_eV_per_atom": -0.835, "energy_above_hull_meV_per_atom": 94, "cohesive_energy_eV_per_atom": 5.14, "band_gap_eV": 0.0, "states_at_fermi_level_per_eV_per_atom": 0.53, "unenhanced_sommerfeld_coefficient_mJ_per_K2_per_mol_of_atoms": 1.24, "density_g_per_cm3": 5.8, "volume_Å3_per_atom": 24.15, "magnetic_order": "antiferromagnetic", "kind_of_order_is_decided_in_this_method": false, "net_moment_μB_per_formula_unit": 0.0, "formation_energy_with_spin_orbit_eV_per_atom": -0.834, "band_gap_with_spin_orbit_eV": 0.0, "states_at_fermi_level_with_spin_orbit_per_eV_per_atom": 0.53, "dimensions_of_bonding": 3, "is_polar": false, "nearest_neighbours_Å": {"Y–C": 2.39, "Y–Sb": 3.24}, "neighbours": {"Y1, Y3 and Y4": "2 C at 2.39 to 2.45 Å (179 to 180° apart), 8 Y at 3.41 to 3.49 Å and 4 Sb at 3.24 to 3.44 Å", "Y2": "1 C at 2.50 Å, 6 Sb (4 at 3.43 and 2 at 3.71 Å) and 6 Y (4 at 3.49 and 2 at 3.50 Å)", "C": "6 Y at 2.39 to 2.50 Å [CY₆ octahedron]", "Sb1": "12 Y (4 at 3.42, 4 at 3.43 and 4 at 3.44 Å) [cuboctahedron]", "Sb2": "10 Y at 3.24 to 3.71 Å"}, "shortest_distances_of_other_pairs_Å": {"Sb–Sb": 3.99}, "lowest_mixture_of_other_formulas": [{"formula": "Y3CSb", "space_group": "Cmcm", "share_of_atoms": 0.833, "formation_energy_eV_per_atom": -0.834, "structure_is_from": "OQMD"}, {"formula": "YSb", "space_group": "Fm-3m", "share_of_atoms": 0.167, "formation_energy_eV_per_atom": -1.399, "structure_is_from": "the Materials Project"}], "energy_above_that_mixture_meV_per_atom": 94}, "structure": {"cell": {"a": 4.872, "b": 24.842, "c": 4.788}, "sites": [["Y", "2a", 0, 0, 0], ["Y", "4i", 0, 0.1995, 0], ["Y", "4i", 0, 0.4013, 0], ["Y", "4j", 0, 0.0975, 0.5], ["C", "4i", 0, 0.0987, 0], ["Sb", "2c", 0.5, 0, 0.5], ["Sb", "4j", 0, 0.3135, 0.5]], "relaxed_in": "r²SCAN", "before_relaxation": {"source": "a calculated one from the Alexandria database", "space_group": "Cmmm", "cell": {"a": 4.881, "b": 24.829, "c": 4.798}, "sites": [["Y", "2a", 0, 0, 0], ["Y", "4i", 0, 0.1973, 0], ["Y", "4i", 0, 0.4028, 0], ["Y", "4j", 0, 0.097, 0.5], ["C", "4i", 0, 0.1004, 0], ["Sb", "2c", 0.5, 0, 0.5], ["Sb", "4j", 0, 0.3119, 0.5]]}}, "notes_on_the_results": {"notes": ["The magnetic order is undecided, since the lowest states are too close to rank with confidence."]}, "run_times": {"relaxation_and_ground_state": ["The learned potential PET-MAD, first guess at the structure, which DFT may not use (12 atoms): 10 s on 4 vCPUs (AMD EPYC).", "r²SCAN single point, 6 runs (12 atoms): from 11 s (100 k-points, light settings) to 40 s (100 k-points, spin-polarised, light settings) on 4 vCPUs (AMD EPYC), summing to 2.2 min.", "r²SCAN single point, 13 runs (spin-polarised): from 11 s (12 atoms, 160 k-points, light settings) to 59 s (24 atoms, 140 k-points) on 16 vCPUs (AMD EPYC), summing to 5.2 min.", "r²SCAN relaxation, 3 runs: from 13 s (12 atoms, 128 k-points, 6 steps) to 72 s (24 atoms, 140 k-points, spin-polarised, 4 steps) on 16 vCPUs (AMD EPYC), summing to 1.8 min.", "r²SCAN single point with band energies (24 atoms, 140 k-points, bands at 99 k-points, spin-polarised): 78 s on 16 vCPUs (AMD EPYC).", "r²SCAN single point with density of states (24 atoms, 30 k-points, 240-point k-mesh for the density of states, spin-polarised): 36 s on 16 vCPUs (AMD EPYC).", "r²SCAN+SOC single point with density of states (24 atoms, 30 k-points, 240-point k-mesh for the density of states): 1.8 min on 16 vCPUs (AMD EPYC).", "Together these used 3.0 vCPU-hours."]}}